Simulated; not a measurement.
{"formula": "In2BP3O12", "space_group": "P6_3/m", "property": "the gap and the moments in a hybrid functional", "method": {"name": "a hybrid functional, starting from the crystal as relaxed in r²SCAN", "program": "dft", "settings": {"hybrid": "PBE0"}, "run_in": "PBE0", "as_run": ["The DFT code calculated the crystal as relaxed in r²SCAN, with no atom moved, in PBE0, which has 25% exact exchange at every range, with the rest of exchange and correlation from PBE."], "in_general": "Bands and any moments are made self-consistent in the hybrid from the ground state's magnetic order, with atoms held and without spin–orbit coupling. The less a crystal screens, the more exact exchange it needs. In our tests against 125 nonmagnetic solids' measured gaps, HSE06 was mostly nearer where PBE0 gave under 5 eV, which averaged 0.5 too wide. PBE0 was nearer above. Beyond 6.5 eV both fell short. The DFT code gives the levels and the moments, and our own scripts find the band edges among them."}, "notes": ["The DFT code calculated the crystal as relaxed in r²SCAN, with no atom moved, in PBE0, which has 25% exact exchange at every range, with the rest of exchange and correlation from PBE."], "values": {"band_gap_by_PBE0_in_eV": 6.82}, "structure": {"cell": {"a": 8.205, "c": 7.8}, "sites": [["In", "4f", "1/3", "2/3", 0.0447], ["B", "2a", 0, 0, 0.25], ["P", "6h", 0.3501, 0.0417, 0.25], ["O", "6h", 0.0612, 0.1878, 0.25], ["O", "6h", 0.1244, 0.5131, 0.25], ["O", "12i", 0.1542, 0.735, 0.5866]], "relaxed_in": "r²SCAN", "starting_structure": "a measured one from the Crystallography Open Database"}, "notes_on_the_results": {"notes": ["Band gap (PBE0): 6.82 eV, direct, at Γ. r²SCAN's own gap is 4.86 eV, and direct."]}, "run_times": {"this_calculation": ["PBE0 single point with band energies (36 atoms, 3×3×3 k-mesh, bands at 4 k-points): 35 s on 16 vCPUs (AMD EPYC)."]}}